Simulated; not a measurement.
{"material": "amorphous SiO₂/largely crystalline HfO₂ with an oxide layer of 75% Na and 25% Mo", "family": "dipole layers between amorphous silica and largely crystalline hafnia", "design": {"dopant": "Na", "codopant": "Mo", "share": 25}, "added_cations_1e14_per_cm2": {"Mo": 1.81, "Na": 5.44}, "method": "Learned potentials made this structure. NEP89 quenched the two films, and PET-MAD relaxed them, and then, with every mass set to 25 u, melted the middle of the stack at 5000 K, held it at 3200 K for 4.5 ps, cooled it to 1400 K in 9 ps and then to 100 K, and relaxed it. r²SCAN at 500 eV (PAW, Γ point, dipole correction) then relaxed it for up to 12 steps, towards 0.12 eV/Å. Atoms tagged 0 stayed where the potentials put them, and those tagged 2 moved as one body. The undoped stacks' and crystalline oxides' values were calculated beforehand in the DFT code, with the same PAW files. A threshold shift is the vacuum step of a blank, which is the same stack with a layer of HfO₂, less this stack's.", "check_against_measurements": "This method missed its check: for six elements, differences between mean shifts were 0.32 V off, where 0.25 was allowed and predicting no change gives 0.44. That supports a large change's direction, and not its size. The other quantities are unchecked. No measured shift was compared for Mo. No measured shift was compared for Na.", "limits": "There is no silicon channel, gate metal or fixed charge, and the layer was put at the interface by hand. The potentials have no explicit long-range electrostatics. PET-MAD's energies favour large dipoles more than r²SCAN's do, so it probably exaggerates differences between layers. The slab's free faces can set its gap. The melt's height is fixed by an assumed volume for each oxide, which the added thickness mostly repeats.", "note": "This is one small glass. Its step scatters from glass to glass by 0.6 to 1.2 V, depending on the layer, so only the mean of many is a prediction. A state's shares are as the DFT code divides it among the atoms, and another division would give other shares.", "zero_of_the_shifts": "The blank only adds HfO₂ to HfO₂, which should shift nothing, yet its vacuum step lies 0.26 ± 0.05 V from that of the stack with no layer, for an unknown cause. So the zero of these shifts is unsure by about that much, and those from the blank were mostly more negative than the measured ones.", "threshold_shift_of_all_cells_V": {"mean": -1.388, "standard_error": 0.07, "cells": 127, "mean_from_the_stack_with_no_layer": -1.122}, "r2SCAN": {"vacuum_step_hafnia_less_silica_eV": -0.35, "slab_gap_eV": 2.28, "highest_filled_state_shares": {"Si": 0.0, "O": 0.95, "Hf": 0.05, "Na": 0.0, "Mo": 0.0}, "lowest_empty_state_shares": {"Si": 0.01, "O": 0.42, "Hf": 0.03, "Na": 0.0, "Mo": 0.54}, "threshold_shift_V": -1.567, "largest_force_left_eV_per_angstrom": 0.056, "dopants": {"Mo": {"effective_coordination_number": 3.8, "oxygen_bond_angstrom": 1.782, "share_of_its_oxygens_on_Si": 0.12, "share_of_its_oxygens_on_Hf": 0.5}, "Na": {"effective_coordination_number": 3.69, "oxygen_bond_angstrom": 2.376, "share_of_its_oxygens_on_Si": 0.42, "share_of_its_oxygens_on_Hf": 0.74}}, "Si_O_Si_bridges": 43, "oxygens_on_one_Si": 10, "O_O_bonds": 0}, "structure_from_the_learned_potentials": {"cell_angstrom": [10.5, 10.5, 29.0], "elements": "Si Si O O Si O Si O O O O O Si O O O Si O O O O Si O O Si O O O O O Si O O O O O O Si O O Si O O O Si O O O O O O Si O Si O O O Si O Si Si O Si Si Si Si Si O Si O Si O O O O Hf O Hf O O Hf O O Hf Hf Hf O Hf Hf O Hf O O O O O O O O Hf Hf O O O Hf Hf O Hf O O O O O Hf O O Hf Hf O O O Hf O O O O O Hf O O O Hf Hf O O O O Hf Hf Hf O O O O O O Na O Mo Na O Na Na O O Na O Na O Mo O", "tags": "11101100101010010100111100111001100011101110011100100000011110100000011022212222111112112111122221212221221222112112221111211121112221221121212111111111111111111", "positions_angstrom": [[0.544, 8.054, 10.676], [10.29, 5.024, 11.315], [9.629, 7.844, 9.898], [8.092, 8.083, 7.813], [0.164, 2.665, 9.162], [3.122, 2.364, 15.445], [3.524, 4.917, 7.839], [3.116, 3.634, 6.894], [1.982, 8.536, 9.971], [4.098, 6.416, 5.347], [4.085, 2.873, 11.374], [0.769, 2.7, 5.918], [10.343, 0.513, 11.497], [2.774, 8.664, 6.317], [2.64, 6.227, 7.48], [7.704, 1.513, 9.712], [5.498, 5.743, 5.979], [0.227, 4.034, 10.09], [1.29, 6.825, 5.391], [4.812, 10.078, 5.911], [4.574, 8.383, 10.111], [4.499, 4.419, 10.797], [0.634, 6.493, 11.327], [3.622, 0.218, 10.831], [6.309, 0.128, 6.105], [5.06, 5.32, 7.486], [1.712, 6.799, 15.71], [5.811, 8.349, 12.465], [3.594, 4.614, 9.438], [6.863, 2.955, 7.548], [2.055, 2.389, 6.874], [5.144, 1.838, 9.302], [0.728, 1.201, 12.571], [10.346, 6.828, 7.732], [1.585, 2.335, 8.432], [8.13, 5.674, 8.826], [0.129, 4.242, 12.694], [7.407, 0.499, 10.943], [6.048, 1.091, 11.676], [6.619, 6.899, 5.923], [9.764, 3.608, 13.978], [10.377, 1.317, 10.042], [6.746, 6.905, 10.606], [3.594, 10.123, 8.346], [2.75, 7.057, 6.086], [8.639, 5.203, 11.297], [6.168, 4.39, 10.407], [4.316, 2.089, 17.877], [6.418, 1.572, 5.346], [9.166, 7.465, 5.491], [6.967, 9.524, 10.423], [3.431, 10.082, 6.74], [10.021, 4.987, 5.981], [7.791, 7.989, 6.206], [2.642, 0.963, 6.376], [6.151, 4.342, 5.372], [6.517, 0.387, 7.69], [6.01, 8.293, 10.826], [0.218, 9.379, 11.543], [3.361, 9.432, 9.802], [4.679, 1.477, 10.81], [9.66, 3.036, 7.901], [7.382, 5.458, 10.264], [9.029, 7.041, 8.652], [10.364, 6.546, 6.121], [6.956, 3.012, 5.915], [6.589, 1.735, 8.576], [8.534, 3.008, 5.519], [9.867, 3.431, 6.326], [6.462, 8.246, 15.313], [2.617, 5.613, 16.418], [7.341, 9.453, 5.653], [5.99, 7.452, 23.648], [8.382, 9.201, 21.641], [3.182, 0.451, 23.596], [7.053, 1.617, 14.554], [5.661, 2.202, 21.837], [9.799, 0.448, 22.126], [5.989, 0.452, 23.648], [3.133, 9.203, 21.639], [10.286, 6.078, 16.09], [9.496, 5.826, 17.827], [2.127, 0.38, 19.856], [1.463, 2.452, 16.395], [4.81, 3.277, 16.138], [7.134, 9.201, 23.226], [9.703, 0.397, 19.998], [3.183, 2.129, 19.528], [4.548, 7.452, 22.121], [4.294, 5.42, 11.987], [0.685, 0.137, 18.471], [3.705, 5.008, 15.404], [1.352, 4.557, 16.654], [5.661, 5.701, 21.836], [3.132, 2.203, 21.639], [0.74, 0.448, 23.652], [3.132, 5.705, 21.639], [9.279, 7.533, 19.99], [8.43, 3.952, 23.6], [8.455, 5.701, 19.48], [1.886, 5.699, 23.226], [5.989, 3.953, 23.65], [0.41, 9.2, 21.838], [5.468, 4.651, 17.367], [7.135, 5.701, 23.226], [1.885, 2.199, 23.226], [1.633, 8.819, 18.526], [7.134, 2.2, 23.227], [0.74, 3.95, 23.654], [3.181, 3.951, 23.594], [4.235, 7.448, 19.969], [9.515, 9.475, 17.86], [8.382, 2.203, 21.642], [8.244, 9.08, 16.313], [9.344, 4.92, 14.825], [3.182, 7.452, 23.597], [9.798, 7.449, 22.126], [4.549, 3.952, 22.122], [4.589, 0.479, 19.948], [5.832, 3.176, 14.443], [8.316, 0.075, 15.098], [4.877, 5.6, 18.963], [0.41, 5.699, 21.84], [3.182, 6.063, 17.871], [7.246, 3.636, 19.147], [8.454, 2.734, 13.65], [0.409, 2.2, 21.841], [5.639, 0.501, 18.085], [1.515, 2.31, 18.438], [1.063, 0.462, 16.532], [0.742, 7.449, 23.651], [1.886, 9.198, 23.225], [9.798, 3.949, 22.127], [6.71, 6.405, 19.151], [8.431, 7.452, 23.601], [8.431, 0.45, 23.599], [4.253, 9.655, 17.695], [3.34, 9.203, 19.444], [4.549, 0.453, 22.123], [8.36, 9.369, 19.502], [5.66, 9.202, 21.836], [4.226, 3.95, 19.977], [8.382, 5.704, 21.641], [6.985, 9.305, 17.968], [8.701, 0.444, 11.874], [7.263, 0.859, 19.462], [10.487, 0.35, 14.472], [5.502, 0.192, 14.151], [8.418, 2.39, 19.441], [2.422, 8.916, 16.331], [9.572, 3.873, 20.055], [2.339, 2.571, 13.148], [2.916, 6.263, 13.505], [0.272, 2.694, 14.828], [9.268, 2.116, 17.968], [6.138, 5.018, 13.343], [9.431, 7.764, 15.548], [1.665, 6.217, 19.654], [3.746, 8.448, 14.427], [5.363, 8.943, 14.132], [6.367, 1.591, 16.449]]}, "structure_after_r2SCAN": {"cell_angstrom": [10.5, 10.5, 29.0], "elements": "Si Si O O Si O Si O O O O O Si O O O Si O O O O Si O O Si O O O O O Si O O O O O O Si O O Si O O O Si O O O O O O Si O Si O O O Si O Si Si O Si Si Si Si Si O Si O Si O O O O Hf O Hf O O Hf O O Hf Hf Hf O Hf Hf O Hf O O O O O O O O Hf Hf O O O Hf Hf O Hf O O O O O Hf O O Hf Hf O O O Hf O O O O O Hf O O O Hf Hf O O O O Hf Hf Hf O O O O O O Na O Mo Na O Na Na O O Na O Na O Mo O", "tags": "11101100101010010100111100111001100011101110011100100000011110100000011022212222111112112111122221212221221222112112221111211121112221221121212111111111111111111", "positions_angstrom": [[0.53, 8.134, 10.677], [10.271, 5.111, 11.301], [9.636, 7.88, 9.871], [8.092, 8.083, 7.813], [0.176, 2.715, 9.179], [2.841, 2.934, 15.497], [3.524, 4.917, 7.839], [3.116, 3.634, 6.894], [1.985, 8.616, 10.007], [4.098, 6.416, 5.347], [4.071, 2.958, 11.374], [0.769, 2.7, 5.918], [10.342, 0.599, 11.57], [2.774, 8.664, 6.317], [2.64, 6.227, 7.48], [7.709, 1.538, 9.708], [5.498, 5.743, 5.979], [0.233, 4.108, 10.083], [1.29, 6.825, 5.391], [4.812, 10.078, 5.911], [4.593, 8.461, 10.161], [4.46, 4.504, 10.806], [0.63, 6.575, 11.331], [3.628, 0.297, 10.83], [6.309, 0.128, 6.105], [5.06, 5.32, 7.486], [1.394, 7.371, 15.736], [5.746, 8.49, 12.562], [3.566, 4.63, 9.43], [6.863, 2.955, 7.548], [2.055, 2.389, 6.874], [5.147, 1.876, 9.297], [0.706, 1.25, 12.686], [10.346, 6.828, 7.732], [1.585, 2.335, 8.432], [8.13, 5.674, 8.826], [0.035, 4.369, 12.711], [7.412, 0.595, 10.995], [6.047, 1.219, 11.683], [6.619, 6.899, 5.923], [9.512, 3.988, 13.99], [10.404, 1.412, 10.115], [6.754, 6.994, 10.67], [3.594, 10.123, 8.346], [2.75, 7.057, 6.086], [8.631, 5.293, 11.27], [6.123, 4.493, 10.411], [4.095, 2.692, 17.921], [6.418, 1.572, 5.346], [9.166, 7.465, 5.491], [6.981, 9.6, 10.528], [3.431, 10.082, 6.74], [10.021, 4.987, 5.981], [7.791, 7.989, 6.206], [2.642, 0.963, 6.376], [6.151, 4.342, 5.372], [6.517, 0.387, 7.69], [6.007, 8.381, 10.93], [0.169, 9.461, 11.518], [3.373, 9.492, 9.829], [4.672, 1.567, 10.813], [9.66, 3.036, 7.901], [7.354, 5.536, 10.273], [9.029, 7.041, 8.652], [10.364, 6.546, 6.121], [6.956, 3.012, 5.915], [6.589, 1.735, 8.576], [8.534, 3.008, 5.519], [9.867, 3.431, 6.326], [6.176, 8.702, 15.442], [2.305, 6.179, 16.42], [7.341, 9.453, 5.653], [5.744, 8.064, 23.689], [8.137, 9.813, 21.682], [2.937, 1.063, 23.637], [6.727, 2.078, 14.569], [5.415, 2.814, 21.878], [9.554, 1.06, 22.167], [5.744, 1.064, 23.689], [2.887, 9.815, 21.68], [9.978, 6.593, 16.035], [9.168, 6.392, 17.775], [1.9, 0.99, 19.873], [1.187, 2.997, 16.461], [4.546, 3.843, 16.161], [6.888, 9.813, 23.267], [9.472, 0.974, 20.045], [2.954, 2.751, 19.568], [4.302, 8.064, 22.162], [4.193, 5.552, 11.94], [0.443, 0.69, 18.537], [3.41, 5.57, 15.42], [1.041, 5.107, 16.604], [5.415, 6.313, 21.877], [2.886, 2.815, 21.68], [0.495, 1.06, 23.693], [2.886, 6.317, 21.68], [9.046, 8.12, 20.01], [8.185, 4.565, 23.641], [8.223, 6.302, 19.5], [1.64, 6.311, 23.267], [5.744, 4.565, 23.691], [0.165, 9.812, 21.879], [5.19, 5.246, 17.365], [6.889, 6.313, 23.268], [1.64, 2.812, 23.267], [1.395, 9.371, 18.622], [6.889, 2.813, 23.268], [0.494, 4.562, 23.695], [2.935, 4.564, 23.636], [3.991, 8.049, 19.988], [9.267, 10.033, 17.894], [8.136, 2.815, 21.683], [7.97, 9.585, 16.391], [9.152, 5.409, 14.679], [2.936, 8.064, 23.638], [9.552, 8.061, 22.168], [4.303, 4.565, 22.163], [4.364, 1.091, 19.99], [5.557, 3.674, 14.445], [8.0, 0.566, 15.168], [4.606, 6.199, 18.966], [0.164, 6.312, 21.881], [2.872, 6.604, 17.881], [7.035, 4.181, 19.067], [8.173, 3.154, 13.644], [0.164, 2.812, 21.882], [5.401, 1.1, 18.144], [1.303, 2.957, 18.484], [0.868, 0.995, 16.617], [0.496, 8.062, 23.692], [1.641, 9.81, 23.266], [9.552, 4.561, 22.168], [6.46, 6.946, 19.185], [8.185, 8.064, 23.642], [8.185, 1.062, 23.64], [4.02, 10.255, 17.74], [3.114, 9.812, 19.493], [4.304, 1.065, 22.164], [8.114, 9.969, 19.549], [5.414, 9.814, 21.877], [4.006, 4.56, 20.006], [8.136, 6.316, 21.682], [6.727, 9.875, 18.043], [8.702, 0.585, 11.93], [7.051, 1.451, 19.494], [10.195, 0.791, 14.604], [5.264, 0.56, 14.11], [8.214, 2.986, 19.459], [2.204, 9.463, 16.374], [9.329, 4.479, 20.078], [2.17, 2.798, 13.223], [2.743, 6.499, 13.403], [-0.082, 3.068, 14.934], [9.102, 2.651, 18.012], [6.008, 5.515, 13.368], [9.116, 8.289, 15.526], [1.385, 7.001, 19.648], [3.56, 8.812, 14.392], [5.177, 9.299, 14.137], [6.079, 2.126, 16.452]]}, "run_times": ["melt and quench of 2 cells with the learned potential PET-MAD, 64 runs (161 atoms): 1,928 to 7,036 s each on 4 vCPUs (AMD EPYC, Intel Xeon).", "r²SCAN relaxation, 127 runs (161 atoms): 103 to 718 s each on 16 vCPUs (AMD EPYC, Intel Xeon).", "HSE06 single point, 4 runs (161 atoms): 745 to 790 s each on 16 vCPUs (AMD EPYC, Intel Xeon)."]}